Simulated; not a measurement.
{"formula": "SrGaSiH", "space_group": "P3m1", "property": "electric field gradients and quadrupole couplings", "method": {"name": "r²SCAN", "program": "dft", "known_error": "In our tests on 74 crystals, 83 quadrupole couplings of various elements lay typically 10% from the measured ones, and within 25% four times in five, though small ones can be far off."}, "notes": ["The gradients are for atoms at rest. Vzz is the tensor's principal value of largest size. A coupling is the size of eQVzz/h, for the isotope's tabulated quadrupole moment Q (Stone, IAEA, INDC(NDS)-0833, 2021).", "Our tests had no ²H."], "structure": {"cell": {"a": 4.164, "c": 4.987}, "sites": [["Sr", "1a", 0, 0, 0], ["Ga", "1b", "1/3", "2/3", 0.4499], ["Si", "1c", "2/3", "1/3", 0.5525], ["H", "1b", "1/3", "2/3", 0.1006]], "relaxed_in": "r²SCAN", "starting_structure": "a calculated one from the Materials Project"}, "values": {"sites": {"Sr": {"Vzz_1e21_V_per_m2": 3.31, "asymmetry": 0.0, "isotope": "87Sr", "quadrupole_coupling_size_MHz": 24.4, "highest_NQR_line_MHz": 4.06}, "Ga": {"Vzz_1e21_V_per_m2": 6.42, "asymmetry": 0.0, "Vzz_axis": "along c (towards a neighbouring H)", "isotope": "69Ga", "quadrupole_coupling_size_MHz": 26.5, "highest_NQR_line_MHz": 13.3}, "Si": {"Vzz_1e21_V_per_m2": -3.18, "asymmetry": 0.0}, "H": {"Vzz_1e21_V_per_m2": 0.33, "asymmetry": 0.0, "isotope": "2H", "quadrupole_coupling_size_MHz": 0.023, "highest_NQR_line_MHz": 0.017}}}, "ground_state": {"method": "r²SCAN", "program": "dft", "energy_above_hull_meV_per_atom": 0, "magnetic_order": "none"}, "notes_on_the_results": {"notes": ["By Löwdin's projections, Ga's p orbital along the axis of Vzz holds 0.63 electrons, and the two across it 0.76 each on average. These counts move charge from anions to cations, so they compare only between sites with like neighbours, and to about 0.03 electron. In our tests an imbalance of under 0.2 electron followed the gradient poorly.", "The remaining notes are on the crystal's structure and ground state.", "At its size, the gap in r²SCAN is typically 20 to 40% too narrow, by our tests, and can be under half the real one."]}, "run_times": {"this_property": ["r²SCAN single point with electric field gradients (4 atoms, 486 k-points): 6 s on 4 vCPUs (Intel Xeon).", "r²SCAN single point (4 atoms, 486 k-points): 8 s on 4 vCPUs (Intel Xeon).", "Together these used 56 vCPU-seconds."]}}